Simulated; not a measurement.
{"formula": "La2ScRh4Ga3", "space_group": "P-4m2", "property": "orbital make-up of the electronic states", "method": {"name": "r²SCAN, with Löwdin's projections of the states", "program": "our DFT code", "known_error": "In our tests on 61 crystals, our DFT code and VASP agreed within 0.05 eV on a centre and 1 point on a share nine times in ten, but another choice of orbitals often changes a share by 10 to 60% of itself, and typically moves a centre by 0.1 eV, or by 0.3 for an early metal's d and 0.7 for a metal's p."}, "notes": ["Our DFT code projects the states on free atoms' orbitals, made orthogonal by Löwdin's method, and our own script averages over energy, so counts and shares are approximate.", "A shell's centre is the mean energy of the middle 80% of its filled states, over all its element's atoms, and its marks are the means around their 10% and 90% points. Its count includes its share of the bonds, so a formally empty shell has one too.", "Energies are from the Fermi level, and states are counted down to −12 eV, or −17 for La 5d, Sc 3d, Ga 4s and Ga 4p. A shell may have gaps between its marks, so its centre is a mean and needn't be a level. Weight in a distant band can pull a mark far out, and the centre too.", "Densities of states are of both spins, and are converged to about 5%, except beside narrow peaks and in dips. Those at the Fermi level are averaged over about 0.1 eV, so beside a steep edge they take in its tail.", "The rest of the states lies in shells that aren't named, such as most elements' outer s, or in no orbital, as between the atoms. Most metals' empty p shells aren't projected on, so their neighbours' counts and shares take in part of that weight.", "The d shells of La and Sc are wide enough to take in part of the neighbours' states, so their weight in the filled states and at the Fermi level can be too high.", "The f shell of La is empty in the free atom, so its count is mixed in from other states, and its weight in the filled states and at the Fermi level depends much on the projection."], "structure": {"cell": {"a": 4.265, "c": 10.69}, "sites": [["La", "2g", 0, 0.5, 0.2702], ["Sc", "1a", 0, 0, 0], ["Rh", "1c", 0.5, 0.5, 0.5], ["Rh", "1d", 0, 0, 0.5], ["Rh", "2g", 0, 0.5, 0.8565], ["Ga", "1b", 0.5, 0.5, 0], ["Ga", "2g", 0, 0.5, 0.6175]], "relaxed_in": "r²SCAN", "starting_structure": "a calculated one from the Alexandria database"}, "values": {"filled_shells": {"La 5d": {"electrons_per_atom": 2.0, "centre_eV": -2.57, "lower_mark_eV": -6.1, "upper_mark_eV": -0.3}, "La 4f": {"electrons_per_atom": 0.2, "centre_eV": -1.85, "lower_mark_eV": -3.9, "upper_mark_eV": -0.3}, "Sc 3d": {"electrons_per_atom": 1.7, "centre_eV": -2.29, "lower_mark_eV": -4.5, "upper_mark_eV": -0.3}, "Rh 4d": {"electrons_per_atom": 8.4, "centre_eV": -2.5, "lower_mark_eV": -3.9, "upper_mark_eV": -1.4}, "Ga 4s": {"electrons_per_atom": 1.2, "centre_eV": -6.87, "lower_mark_eV": -7.7, "upper_mark_eV": -3.0}, "Ga 4p": {"electrons_per_atom": 2.1, "centre_eV": -2.73, "lower_mark_eV": -4.3, "upper_mark_eV": -0.5}}, "states_at_the_fermi_level_per_eV_per_atom": 0.63, "mean_states_per_eV_per_atom_in_ranges_from_the_fermi_level": {"−1.5 to 0 eV": 0.54, "−0.3 to 0 eV": 0.6, "0 to 0.3 eV": 0.61, "0 to 1.5 eV": 0.73}, "shares_at_the_fermi_level_percent": {"La 5d": 25, "Rh 4d": 23, "Ga 4p": 22, "Sc 3d": 13, "Ga 4s": 3, "La 4f": 3, "the rest": 12}, "states_at_the_fermi_level_per_eV_per_atom_of_its_element": {"La 5d": 0.77, "La 4f": 0.08, "Sc 3d": 0.85, "Rh 4d": 0.36, "Ga 4s": 0.056, "Ga 4p": 0.47}}, "ground_state": {"method": "r²SCAN", "program": "our DFT code", "energy_above_hull_meV_per_atom": 48, "magnetic_order": "none"}, "notes_on_the_results": {"notes": ["Within 1.5 eV of the Fermi level the density of states, per eV and atom and averaged over about 0.1 eV, is highest (1.17) at +0.95 eV. It stays above half of that from +0.73 to +1.38 eV. Within 1.5 eV of the Fermi level it is lowest (0.30) at −0.55 eV."]}, "run_times": {"this_property": ["Our DFT code, r²SCAN single point with density of states (10 atoms, 256 k-points, 1,536-point k-mesh for the density of states): 38 s on 16 vCPUs (AMD EPYC)."]}}